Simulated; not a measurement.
{"formula": "Ba6Te3SeS2", "space_group": "C2/m", "property": "spin–orbit splittings at the band edges", "method": {"name": "r²SCAN with spin–orbit coupling", "program": "dft", "known_error": "In our tests on 11 semiconductors with no atom heavier than tellurium, r²SCAN's split-off energies were typically 5% under the measured ones (in Carrier and Wei, arXiv:cond-mat/0403409), while its gaps are usually too narrow, and its spin splittings have had only one test against measurement (Sakano et al., arXiv:1205.3005)."}, "notes": ["The bands, and so the gap, were made self-consistent with spin–orbit coupling, with no atom moved.", "The crystal has an inversion, which with time reversal keeps every level twofold, so no band's spins are split.", "Coordinates of k are in the reciprocal axes of the conventional cell.", "The remaining notes are on the crystal's structure and ground state.", "The gap in r²SCAN+rVV10 is typically 20 to 30% too narrow, by our tests.", "With spin–orbit coupling a gap in r²SCAN+rVV10 is usually too narrow, so it needn't be nearer the real one than the gap without."], "structure": {"cell": {"a": 8.233, "b": 14.259, "c": 8.277, "beta": 109.37}, "sites": [["Ba", "4i", 0.2376, 0, 0.729], ["Ba", "8j", 0.246, 0.3306, 0.73], ["Te", "2a", 0, 0, 0], ["Te", "4g", 0, 0.3351, 0], ["Se", "2d", 0, 0.5, 0.5], ["S", "4h", 0, 0.167, 0.5]], "relaxed_in": "r²SCAN+rVV10", "starting_structure": "a calculated one from the Alexandria database"}, "values": {"r²SCAN_gap_without_the_coupling_eV": 1.96, "r²SCAN_gap_with_the_coupling_eV": 1.73, "valence_top_at": "Γ", "conduction_bottom_at": "zone-boundary point k = (0.5, 0.5, −0.5)", "valence_split_off_energy_eV": 0.64, "valence_spin_splitting_meV": 0, "valence_spin_splitting_coefficient_α_eV_Å": 0, "conduction_spin_splitting_meV": 0, "conduction_spin_splitting_coefficient_α_eV_Å": 0}, "ground_state": {"method": "r²SCAN+rVV10", "program": "dft", "energy_above_hull_meV_per_atom": 26, "magnetic_order": "none"}, "notes_on_the_results": {"notes": ["Without the coupling, the valence edge at Γ has three levels within 251 meV. With it, the second pair of levels there lies 185 meV lower than the first, and the third 765 meV lower. That fits one threefold level which the crystal field has split, with a split-off energy of 637 meV, though the levels' orbitals weren't examined.", "Without the coupling, the conduction edge isn't a threefold level that lies clear of the other bands, so it gets no split-off energy."]}, "run_times": {"this_property": ["r²SCAN single point, 2 runs (12 atoms): 15 s (3×3×3 k-mesh) and 36 s (100 k-points) on 4 vCPUs (AMD EPYC).", "r²SCAN single point with band energies, 3 runs (12 atoms, 3×3×3 k-mesh): from 11 s (bands at 47 k-points) to 21 s (bands at 75 k-points) on 16 vCPUs (AMD EPYC), summing to 43 s.", "r²SCAN+SOC single point with band energies (12 atoms, 3×3×3 k-mesh, with a search for the band edges over many further k-points): 23 s on 16 vCPUs (AMD EPYC).", "Together these used 21 vCPU-minutes."]}}